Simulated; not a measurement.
{"formula": "YAg2", "space_group": "I4/mmm", "property": "vacancy", "of": {"defect": "Y vacancy", "charge": 0}, "method": {"name": "r²SCAN supercell, relaxed in a fixed cell", "program": "dft", "known_error": "In 25 pure metals the vacancy's energy was 0.3 eV from the measured one on average and up to 1.1 eV off; no alloy or metallic compound was checked, and of magnetic compounds only two oxides, whose O vacancies were 0.3 and 0.9 eV too high."}, "notes": ["It is in a supercell of 48 atoms that repeats every 10.5 Å.", "In the compound the chemical potential of Y is at most its element's, and wherever it is lower, the vacancy costs less by as much."], "caution": "The crystal's structure or ground state is in some doubt; see the notes after the results.", "structure": {"cell": {"a": 3.715, "c": 9.226}, "sites": [["Y", "2a", 0, 0, 0], ["Ag", "4e", 0, 0, 0.3291]], "relaxed_in": "r²SCAN", "starting_structure": "a calculated one from the Materials Project"}, "values": {"formation_energy_with_its_atom_put_in_its_element_eV": 2.69, "the_same_with_no_atom_moved_eV": 2.87, "element_as": "hcp Y (space group P6_3/mmc, ferromagnetic in r²SCAN, unlike the real metal; the moments lower that metal by about 40 meV per Y atom)", "change_of_net_moment_muB": 0.0}, "ground_state": {"method": "r²SCAN", "program": "dft", "energy_above_hull_meV_per_atom": 0, "magnetic_order": "none"}, "notes_on_the_results": {"notes": ["Relaxing moves the nearest atoms: 10 Ag by 0.12 Å inwards.", "A learned potential (PET-OMat) gave DFT its first guess, and found no other low minimum by pushing the atoms around this vacancy.", "The remaining notes are on the crystal's structure and ground state.", "Learned potentials relaxed some other structures of this formula and put them higher, and DFT didn't calculate them, so one may still be lower."]}, "run_times": {"this_property": ["The learned potential PET-OMat, relaxations of a supercell with a vacancy (47 atoms, 1 defect position): 29 s on 16 vCPUs (AMD EPYC).", "r²SCAN relaxation in a fixed cell, 2 runs (16 k-points): 11 s (48 atoms, 3 steps) and 19 s (47 atoms, 5 steps) on 16 vCPUs (AMD EPYC).", "r²SCAN single point, 3 runs (47 atoms): from 23 s (16 k-points, spin-polarised) to 53 s (144 k-points) on 16 vCPUs (AMD EPYC), summing to 99 s.", "r²SCAN single point, 3 runs: from 5 s (3 atoms, 256 k-points) to 29 s (47 atoms, 16 k-points) on 4 vCPUs (AMD EPYC), summing to 46 s.", "Together these used 45 vCPU-minutes.", "Its runs, timed or not, include those on the perfect crystal, but not any shared ones behind its element's energy."]}}